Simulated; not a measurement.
{"formula": "Sc5Te3", "space_group": "P6_3/mcm", "property": "surface energy and work function", "of": {"face": "(0 0 0 1)", "terminations": ["Sc3Te3, with 2 Sc at 1.45 Å beneath it as cut", "2 Sc, with Sc3Te3 at 1.44 Å beneath it as cut"]}, "method": {"name": "r²SCAN on a slab", "program": "dft", "known_error": "In our r²SCAN tests on four faces of Fe and Ni, work functions were 0.25 to 1.0 eV too low, and Fe's mean surface energy matched measurement; other magnets' are untested."}, "notes": ["The slab was started in the crystal's magnetic order, and no other was tried at the face.", "The surface stress is rough: in our test on one face of a metal, it went from 0.8 to 1.9 N/m with the mesh and the thickness.", "The cut breaks 22.3 Sc–Sc (2.91 to 3.63 Å) and 19.1 Sc–Te (3.03 to 3.08 Å) bonds per nm², for the two new faces together.", "The slab's two sides differ, so its energy and stress are their means, and any pair of numbers is in the order of the terminations.", "The slab is bare and stoichiometric. A learned potential (PET-OMat) chose its cut and starting positions, from which r²SCAN relaxed it, with its middle held. A reconstruction may have been missed, and no other thickness was tried.", "The values leave out spin–orbit coupling."], "caution": "The crystal's structure or ground state is in some doubt; see the notes after the results.", "structure": {"cell": {"a": 8.519, "c": 5.79}, "sites": [["Sc", "4d", "1/3", "2/3", 0], ["Sc", "6g", 0.2578, 0, 0.25], ["Te", "6g", 0.6191, 0, 0.25]], "relaxed_in": "r²SCAN", "starting_structure": "a calculated one from the Alexandria database", "slab": {"atoms": 32, "thickness_A": 11.6, "surface_cell": {"a": 8.52, "b": 8.52, "gamma": 120.0}}}, "values": {"mean_surface_energy_J_per_m2": 0.73, "work_function_eV": [3.39, 2.93], "mean_tensile_surface_stress_averaged_over_directions_N_per_m": 1.3, "outer_atoms_move_out_from_slab_middle_A": [{"Sc": -0.32, "Te": 0.18}, {"Sc": -0.03}]}, "ground_state": {"method": "r²SCAN", "program": "dft", "energy_above_hull_meV_per_atom": 110, "magnetic_order": "antiferromagnetic"}, "notes_on_the_results": {"notes": ["Another cut of this face gives 0.75 J/m².", "The remaining notes are on the crystal's structure and ground state.", "Only some starts reach its moments, and DFT often gives such a metal moments that the real one lacks, so this one's may not be real."]}, "run_times": {"this_property": ["The learned potential PET-OMat, first guess at the structure, which DFT may not use (32 atoms): 16 s on 4 vCPUs (Intel Xeon).", "The learned potential PET-OMat, screening and relaxations of candidate slabs, 3 runs (at most 96 atoms): from 54 s (1 face) to 98 s (6 faces) on 16 vCPUs, summing to 3.8 min.", "r²SCAN relaxation in a fixed cell, 3 runs (spin-polarised, cell with vacuum): from 71 s (32 atoms, 25 k-points, 5 steps) to 11 min (64 atoms, 20 k-points, 6 steps) on 16 vCPUs, summing to 14 min.", "r²SCAN relaxation in a fixed cell, 2 runs (96 atoms, 10 k-points, spin-polarised, cell with vacuum, 5 steps): 11 to 51 min each on 32 vCPUs.", "r²SCAN single point, 5 runs (spin-polarised, cell with vacuum): from 70 s (32 atoms, 49 k-points) to 29 min (96 atoms, 21 k-points) on 16 vCPUs, summing to 59 min.", "r²SCAN single point, 2 runs (32 atoms, 315 k-points, spin-polarised): 13 to 19 s each on one H100 GPU.", "r²SCAN single point (32 atoms, 294 k-points, spin-polarised): 8.2 min on 4 vCPUs (Intel Xeon 6975P-C).", "Together these used 54 vCPU-hours and 32 s of an H100.", "These runs were for 5 cuts of its faces together."]}}